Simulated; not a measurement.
{"formula": "Ca2PtZn", "space_group": "Amm2", "property": "relaxed structure and formation energy", "method": {"name": "r²SCAN", "program": "our DFT code", "known_error": "On alloys and other crystals with few anions or none in our tests, it missed measured formation enthalpies by 0.05 eV per atom and volumes by 1.5% on average. Its competing phases and elements may have used any of our builds. Put on one zero, their energies agreed within 0.13 meV per atom in nine of ten, but about one magnetic run in fifty ended in another state."}, "notes": ["A learned potential took the relaxation's first steps, and DFT finished it. No distortion of lower symmetry was looked for, except any that an order of spins or orbitals brings, so the crystal may be unstable against one.", "The values with spin–orbit coupling rest on a further run, with no atom moved. All the others leave it out. In our tests on six compounds, our DFT code and VASP differed by 0.01 eV per atom on average in the coupling's effect on the formation energy.", "The hull is built from a list of measured and predicted phases of these elements, in the same method. Most of those were relaxed by a learned potential and then loosely by DFT, which in a few left the potential's cell as it was.", "In our tests the cohesive energies of 22 transition metals missed by 0.4 eV per atom on average, and a compound carries its elements' errors in proportion.", "The states at the Fermi level are averaged over about 0.1 eV.", "A label such as Ca1 counts that element's sites, in the structure's order.", "The formation energy is relative to fcc Ca, fcc Pt and hcp Zn."], "caution": "Some of these results are doubtful; see the notes after them.", "values": {"formation_energy_eV_per_atom": -0.697, "energy_above_hull_meV_per_atom": 13, "cohesive_energy_eV_per_atom": 3.53, "band_gap_eV": 0.0, "states_at_fermi_level_per_eV_per_atom": 0.51, "unenhanced_sommerfeld_coefficient_mJ_per_K2_per_mol_of_atoms": 1.21, "density_g_per_cm3": 5.81, "volume_Å3_per_atom": 24.35, "magnetic_order": "none", "formation_energy_with_spin_orbit_eV_per_atom": -0.674, "band_gap_with_spin_orbit_eV": 0.0, "states_at_fermi_level_with_spin_orbit_per_eV_per_atom": 0.55, "dimensions_of_bonding": 3, "is_polar": true, "nearest_neighbours_Å": {"Pt–Zn": 2.53, "Ca–Zn": 3.03, "Ca–Pt": 3.06}, "neighbours": {"Ca1": "3 Pt (2 at 3.06 and 1 at 3.15 Å), 4 Zn at 3.14 Å and 6 Ca (2 at 3.75 and 4 at 3.79 Å)", "Ca2": "3 Zn (2 at 3.03 and 1 at 3.19 Å), 4 Pt at 3.13 Å and 6 Ca (2 at 3.75 and 4 at 3.79 Å)", "Pt": "2 Zn at 2.53 Å (116° apart) and 7 Ca (2 at 3.06, 4 at 3.13 and 1 at 3.15 Å)", "Zn": "2 Pt at 2.53 Å (116° apart) and 7 Ca (2 at 3.03, 4 at 3.14 and 1 at 3.19 Å)"}, "lowest_mixture_of_other_formulas": [{"formula": "Ca3Pt2Zn2", "space_group": "Pbcm", "share_of_atoms": 0.547, "formation_energy_eV_per_atom": -0.776, "structure_is_by_analogy": true}, {"formula": "Ca7Pt3", "space_group": "Pnma", "share_of_atoms": 0.312, "formation_energy_eV_per_atom": -0.769, "structure_is_by_analogy": true}, {"formula": "CaZn2", "space_group": "Imma", "share_of_atoms": 0.141, "formation_energy_eV_per_atom": -0.318, "structure_is_from": "the Materials Project"}], "energy_above_that_mixture_meV_per_atom": 12}, "structure": {"cell": {"a": 4.304, "b": 4.212, "c": 10.744}, "sites": [["Ca", "2a", 0, 0, 0], ["Ca", "2b", 0.5, 0, 0.2853], ["Pt", "2a", 0, 0, 0.7071], ["Zn", "2b", 0.5, 0, 0.5827]], "relaxed_in": "r²SCAN", "before_relaxation": {"source": "a calculated one from the Alexandria database", "space_group": "Amm2", "cell": {"a": 4.305, "b": 4.239, "c": 10.846}, "sites": [["Ca", "2a", 0, 0, 0], ["Ca", "2b", 0.5, 0, 0.2851], ["Pt", "2a", 0, 0, 0.71], ["Zn", "2b", 0.5, 0, 0.58]]}}, "notes_on_the_results": {"notes": ["The crystal lies 13 meV per atom above another structure of this formula, one from OQMD in space group P2_1/m. That structure has a formation energy of −0.710 eV per atom and 24.4 Å³ per atom, and is listed with 8 atoms in its primitive cell. On its own mesh of k-points, that structure's gap is zero in r²SCAN.", "No lower state came from starting with parallel spins."]}, "run_times": {"relaxation_and_ground_state": ["The learned potential PET-MAD, first guess at the structure, which DFT may not use (4 atoms): 15 s on 4 vCPUs (AMD EPYC).", "Our DFT code, r²SCAN single point, 4 runs (4 atoms): from 9 s (320 k-points, light settings) to 17 s (320 k-points, spin-polarised, light settings) on 4 vCPUs (AMD EPYC), summing to 49 s.", "Our DFT code, r²SCAN relaxation (4 atoms, 420 k-points, 6 steps): 17 s on 4 vCPUs (AMD EPYC).", "Our DFT code, r²SCAN relaxation (4 atoms, 2,304 k-points, 5 steps): 16 s on 16 vCPUs (AMD EPYC).", "Our DFT code, r²SCAN single point with band energies (4 atoms, 480 k-points, bands at 369 k-points): 16 s on 4 vCPUs (AMD EPYC).", "Our DFT code, r²SCAN single point with density of states (4 atoms, 1,890 k-points): 13 s on 16 vCPUs (AMD EPYC).", "Our DFT code, r²SCAN+SOC single point with density of states (4 atoms, 1,890 k-points): 30 s on 16 vCPUs (Intel Xeon).", "Together these used 22 vCPU-minutes."]}}